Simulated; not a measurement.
{"formula": "CmTe2", "space_group": "P4/nmm", "property": "relaxed structure and formation energy", "method": {"name": "r²SCAN+rVV10", "program": "dft", "known_error": "On compounds of Pa to Cm in our tests, with or without rVV10, it missed over 50 measured formation enthalpies by 0.07 to 0.08 eV per atom and 147 volumes by 2.2% on average."}, "notes": ["DFT took every step of the relaxation. No distortion of lower symmetry was looked for, except any that an order of spins or orbitals brings, so the crystal may be unstable against one.", "The values with spin–orbit coupling rest on a further run, with no atom moved and the spins started along c. All the others leave it out. With Pa to Cm we haven't tested the coupling's effect on the formation energy against measurement, and it can differ much between functionals and between programs.", "The hull is built from a list of measured and predicted phases of these elements, in the same method. Most of those were relaxed by a learned potential and then loosely by DFT, which in a few left the potential's cell as it was.", "In our tests the cohesive energies of Th to Cm missed by up to 1 eV per atom.", "The density takes Cm's mass number as 247.", "The states at the Fermi level are averaged over about 0.1 eV.", "A label such as Te1 counts that element's sites, in the structure's order.", "Nearly all the compounds of Cm from which the hull is built are copies of like elements' compounds, so a missing competing phase is likelier than usual.", "Curium has no stable isotope, so this crystal is radioactive."], "caution": "Some of these results are doubtful; see the notes after them.", "values": {"formation_energy_eV_per_atom": -1.339, "energy_above_hull_meV_per_atom": 0, "cohesive_energy_eV_per_atom": 4.39, "band_gap_eV": 0.0, "states_at_fermi_level_per_eV_per_atom": 0.16, "unenhanced_sommerfeld_coefficient_mJ_per_K2_per_mol_of_atoms": 0.37, "density_g_per_cm3": 9.36, "volume_Å3_per_atom": 29.71, "magnetic_order": "antiferromagnetic", "kind_of_order_is_decided_in_this_method": false, "net_moment_μB_per_formula_unit": 0.0, "formation_energy_with_spin_orbit_eV_per_atom": -1.307, "band_gap_with_spin_orbit_eV": 0.0, "states_at_fermi_level_with_spin_orbit_per_eV_per_atom": 0.18, "dimensions_of_bonding": 3, "is_polar": false, "nearest_neighbours_Å": {"Te–Te": 3.15, "Cm–Te": 3.22}, "neighbours": {"Cm": "9 Te (1 at 3.22, 4 at 3.27 and 4 at 3.31 Å)", "Te1": "4 Te at 3.15 Å and 4 Cm at 3.31 Å", "Te2": "5 Cm (1 at 3.22 and 4 at 3.27 Å)"}, "lowest_mixture_of_other_formulas": [{"formula": "Cm2Te5", "space_group": "Cmcm", "share_of_atoms": 0.583, "formation_energy_eV_per_atom": -1.174, "structure_is_by_analogy": true}, {"formula": "Cm2Te3", "space_group": "Pnma", "share_of_atoms": 0.417, "formation_energy_eV_per_atom": -1.562, "structure_is_by_analogy": true}], "energy_above_that_mixture_meV_per_atom": -3}, "structure": {"origin_choice": 2, "cell": {"a": 4.455, "c": 8.984}, "sites": [["Cm", "2c", 0.25, 0.25, 0.272], ["Te", "2a", 0.75, 0.25, 0], ["Te", "2c", 0.25, 0.25, 0.6303]], "relaxed_in": "r²SCAN+rVV10", "before_relaxation": {"source": "a guess, made by putting other elements into another crystal's structure, with its cell estimated from like compounds, by learned potentials and a fit to DFT's volumes", "space_group": "P4/nmm", "origin_choice": 2, "cell": {"a": 4.481, "c": 9.047}, "sites": [["Cm", "2c", 0.25, 0.25, 0.2755], ["Te", "2a", 0.75, 0.25, 0], ["Te", "2c", 0.25, 0.25, 0.6362]]}}, "notes_on_the_results": {"notes": ["Through its 9 Te, Cm shares faces with 4 Cm, edges with 8 Cm, and corners with 4 Cm.", "The formation energy is relative to antiferromagnetic distorted double hcp Cm and trigonal Te.", "Another structure of this formula, one built by analogy with a form of NdSe₂, in space group P2_1/c, is level with the crystal, and has nearly the same volume.", "The relaxed crystal is itself among the listed phases, one built by analogy with a form of PuTe₂.", "The magnetic order is undecided, since the lowest states are too close to rank with confidence.", "Its electrons could fill whole bands, but these overlap the next by at least 0.75 eV.", "r²SCAN+rVV10 can choose the wrong magnetic order in a metal."]}, "run_times": {"relaxation_and_ground_state": ["r²SCAN+rVV10 single point, 8 runs (spin-polarised): from 38 s (6 atoms, 75 k-points) to 2.5 min (6 atoms, 486 k-points) on 4 vCPUs (Intel Xeon), summing to 11 min.", "r²SCAN+rVV10 single point, 3 runs (12 atoms, spin-polarised): from 20 s (96 k-points, light settings) to 2.2 min (256 k-points) on 16 vCPUs (Intel Xeon), summing to 3.0 min.", "r²SCAN+rVV10 relaxation, 2 runs (6 atoms, spin-polarised): 61 s (196 k-points, 5 steps) and 81 s (486 k-points, 4 steps) on 16 vCPUs (Intel Xeon).", "r²SCAN+rVV10 single point with band energies (12 atoms, 256 k-points, bands at 172 k-points, spin-polarised): 3.6 min on 16 vCPUs (Intel Xeon).", "r²SCAN+rVV10 single point with density of states (12 atoms, 72 k-points, 576-point k-mesh for the density of states, spin-polarised): 2.1 min on 16 vCPUs (Intel Xeon).", "r²SCAN+rVV10+SOC single point with density of states (12 atoms, 72 k-points, 576-point k-mesh for the density of states): 18 min on 16 vCPUs (Intel Xeon).", "Together these used 8.3 vCPU-hours."]}}